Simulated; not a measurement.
{"formula": "Ba5InGa2", "space_group": "I4/mcm", "property": "surface energy and work function", "of": {"face": "(0 0 1)", "termination": "half a plane of In, with 2 Ba at 1.91 Å beneath it as cut"}, "method": {"name": "r²SCAN on a slab", "program": "dft"}, "notes": ["The cut leaves half of one plane on each side, and a face that ends in a whole plane can have very different values.", "The cut breaks 12.8 Ba–In (3.76 to 4.36 Å) and 5.1 Ba–Ba (4.18 Å) bonds per nm², for the two new faces together.", "The slab is bare and stoichiometric. A learned potential (PET-OMat) chose its cut and starting positions, from which r²SCAN relaxed it."], "caution": "Some of these results are doubtful; see the notes after them.", "values": {"surface_energy_J_per_m2": null, "work_function_eV": null}, "structure": {"cell": {"a": 8.832, "c": 17.444}, "sites": [["Ba", "4c", 0, 0, 0], ["Ba", "16l", 0.1823, 0.6823, 0.1405], ["In", "4a", 0, 0, 0.25], ["Ga", "8h", 0.4008, 0.9008, 0]], "relaxed_in": "r²SCAN", "starting_structure": "a calculated one from the Alexandria database", "slab": {"atoms": 32, "thickness_A": 17.4, "surface_cell": {"a": 8.83, "b": 8.83, "gamma": 90.0}}}, "ground_state": {"method": "r²SCAN", "program": "dft", "energy_above_hull_meV_per_atom": 16, "magnetic_order": "ferromagnetic"}, "notes_on_the_results": {"notes": ["More than 3.5 Å below the face, neighbouring atoms move 0.5 Å against each other as the slab relaxes, so it may no longer be a piece of this crystal. So its figures are unreliable, and none is given as a value.", "The remaining notes are on the crystal's structure and ground state.", "DFT often gives a metal weak moments that the real one lacks, so this one's may not be real."], "on_the_method": {"known_error": "None applies, since it gives no value."}}, "run_times": {"this_property": ["The learned potential PET-OMat, first guess at the structure, which DFT may not use (16 atoms): 9 s on 4 vCPUs (AMD EPYC).", "The learned potential PET-OMat, screening and relaxations of candidate slabs, 3 runs (at most 96 atoms): from 48 s (1 face) to 5.8 min (13 faces) on 16 vCPUs, summing to 7.7 min.", "r²SCAN relaxation in a fixed cell, 7 runs (spin-polarised, cell with vacuum): from 84 s (32 atoms, 25 k-points, 5 steps) to 20 min (64 atoms, 12 k-points, 10 steps) on 16 vCPUs, summing to 69 min.", "r²SCAN single point, 10 runs (spin-polarised): from 87 s (32 atoms, 49 k-points, cell with vacuum) to 18 min (32 atoms, 42 k-points, cell with vacuum) on 16 vCPUs, summing to 80 min.", "Together these used 42 vCPU-hours.", "These runs were for 6 cuts of its faces together."]}}